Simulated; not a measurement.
{"formula": "Cu2CdGeTe2Se2", "space_group": "C2", "property": "point defect", "of": {"defect": "Al on Ge's site"}, "method": {"name": "HSE06 supercell at one k-point, with the atoms held where r²SCAN+rVV10 left them after a search in PBEsol, and corrected for its size", "program": "VASP 6.6.1, with our DFT code for the band gap and the permittivities, and pydefect 0.10.1 for the correction"}, "notes": ["Charges from +1 to −1 were calculated, in a supercell of 48 atoms whose images lie 11.0 Å apart. There, at one mean-value k-point, away from Γ, VASP relaxed eight defect structures with PBEsol, and then, with r²SCAN+rVV10, the best at each charge that the defect held. A relaxation stops, often at its first step in the second functional, once it is predicted to gain under 4 meV more in the first or 8 meV in the second, and that gain is counted. One that runs out of steps may have up to 50 meV left. The size correction (after Kumagai and Oba) uses a static permittivity of 12.5 to 13.6 by axis, from our DFT code's perturbation theory with r²SCAN. That functional gives this crystal a direct gap of only 0.20 eV, so the permittivity is a rough one, from a coarse k-mesh that avoids the points of high symmetry.", "Only the nearest neighbours are listed, so longer bonds may be left out.", "A shallow level's depth isn't the hybrid's own, since the model takes its mass and permittivity from the study in r²SCAN.", "The remaining notes are on the crystal's structure and ground state.", "The ground state's two gaps alone don't show whether spin–orbit coupling has inverted the bands.", "r²SCAN+rVV10 puts Cu's and Ag's filled d levels too high, so such a compound's gap is typically 0.6 to 1.1 eV too narrow, and can close."], "caution": "Some of these results are doubtful; see the notes after them.", "values": {"host_band_gap_eV": 0.79, "stable_charges": [0, -1], "transition_levels": [{"charges": "0/-1", "above_valence_band_eV": 0.04, "below_conduction_band_eV": 0.75, "kind": "shallow acceptor"}]}, "structure": {"cell": {"a": 12.835, "b": 5.953, "c": 5.943, "beta": 116.65}, "sites": [["Cu", "4c", 0.2498, 0, 0.2764], ["Cd", "2a", 0, 0.4912, 0], ["Ge", "2b", 0, 0.0285, 0.5], ["Te", "4c", 0.1401, 0.7749, 0.8708], ["Se", "4c", 0.1336, 0.2421, 0.3976]], "relaxed_in": "r²SCAN+rVV10", "starting_structure": "a calculated one from the Open Quantum Materials Database"}, "ground_state": {"method": "r²SCAN+rVV10", "program": "our DFT code", "energy_above_hull_meV_per_atom": 21, "magnetic_order": "none"}, "notes_on_the_results": {"notes": ["VASP then ran HSE06 on two of the defect's structures and on the perfect cell, with the atoms held. Those are the states that were stable in r²SCAN or might become so, and the hybrid hasn't tested any other charge. The valence-band top is the perfect cell's highest level, moved by r²SCAN's step from its k-point to the true top, and the gap of 0.8 eV is HSE06's by our DFT code. These values leave out spin–orbit coupling, which narrows the ground state's gap by 0.07 eV.", "As the Fermi level rises through the gap, the defect's charge goes from 0 to −1. (0/−1) is shallow: no deeper state of its hole was found, and a hydrogen-like model with a calculated band mass of 0.49 free-electron masses binds it by roughly 0.038 eV. No positive state was found to be stable in the gap.", "Counting from the valence-band top, the study from r²SCAN+rVV10's energies, in the same gap, has (0/−1) shallow, about 0.038 eV from the valence-band top by a hydrogen-like model.", "At a charge of −1, it has 2 Se at 2.38 Å and 2 Te at 2.60 Å, where Ge had 2 Se at 2.42 Å and 2 Te at 2.61 Å.", "In HSE06 some of the charge is in a band at a charge of 0, so that state is left out.", "These further numbers aren't settled. A state at a charge of 0 isn't counted, since some of the charge is in a band. If it is counted, then by HSE06's own states, at 0 and −1, (0/−1) lies 0.07 eV above the valence-band top. The energy of so spread a hole depends on the cell. At its one k-point, the perfect crystal's highest filled level lies 0.21 eV below the valence-band top, and the hole gains up to 0.11 eV by exchange with itself."], "on_the_method": {"known_error": "Only two deep acceptors' levels were checked, which were 0.06 and 0.13 eV deeper than measured."}}, "run_times": {"this_property": ["Our DFT code, r²SCAN single point, 2 runs (8 atoms): 12 s (48 k-points) and 20 s (200 k-points) on 4 vCPUs (AMD EPYC).", "Our DFT code, r²SCAN single point with band energies (8 atoms, 135 k-points, bands at 179 k-points): 12 s on 16 vCPUs (Intel Xeon).", "Our DFT code, r²SCAN single point with band energies (8 atoms, 135 k-points, bands at 5 k-points): 14 s on 4 vCPUs (AMD EPYC).", "Our DFT code, HSE06 single point with band energies, 2 runs (8 atoms, 75 k-points): 2.1 min (bands at 1 k-point) and 2.5 min (bands at 5 k-points) on 16 vCPUs (AMD EPYC).", "Our DFT code, HSE06 single point (8 atoms, 75 k-points): 99 s on 16 vCPUs (AMD EPYC).", "Our DFT code, r²SCAN single point with band energies (8 atoms, 5×5×5 k-mesh, bands at 4 k-points): 20 s on 4 vCPUs (AMD EPYC).", "Our DFT code, r²SCAN DFPT permittivity and Born charges with their ground state (8 atoms, 42 k-points): 3.2 min on 16 vCPUs (AMD EPYC).", "Our DFT code, r²SCAN DFPT Γ-point phonons with their ground state (8 atoms, 42 k-points): 15 min on 16 vCPUs (AMD EPYC).", "pydefect, finite-size charge corrections, 8 runs: 2 to 3 s each on 4 vCPUs (AMD EPYC), summing to 17 s.", "Its runs, timed or not, include those on the perfect crystal, and the semilocal search for the defect's structures."]}}